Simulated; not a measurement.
{"formula": "Rb3Sm2ErTe6", "space_group": "C2/m", "property": "refractive index and optical absorption", "method": {"name": "r²SCAN+rVV10 by independent particles, moved to HSE06's gap, without excitons, local fields, phonons or spin–orbit coupling", "program": "our DFT code", "known_error": "We have no test with 4f electrons held in the core, and in our tests on 54 other crystals with direct gaps over 1.2 eV, it missed the refractive index measured below the gap by 3% on average."}, "notes": ["If p, d or f levels of Te form a band edge, spin–orbit coupling mixes them, which can brighten a weak or forbidden transition, though not one that parity forbids. The 4f electrons of Sm and Er are held in the core, so every transition from or to them is missing, and the real crystal can absorb light below these onsets.", "Spin–orbit coupling, which is left out, may lower the onsets.", "The onsets share the error of HSE06's gap. In our tests on six semiconductors with 4f electrons in the core, HSE06's gap was narrower than the measured one, mostly an edge of absorption, by 0.35 eV on average and by up to 0.6.", "Coordinates of k are in the reciprocal axes of the conventional cell.", "The remaining notes are on the crystal's structure and ground state.", "Sm and Er are calculated as trivalent, with their 4f electrons held in the core, so those moments and levels are left out. Their PAW files are pslibrary's, regenerated with an added f projector that was set by agreement with VASP.", "Sm's empty 4f level may really lie below the conduction band, and narrow the gap.", "The ground state leaves out spin–orbit coupling, which may narrow its gap.", "The gap in r²SCAN+rVV10 is typically 20 to 30% too narrow, by our tests."], "values": {"refractive_index_at_long_wavelengths": 2.48, "electronic_permittivity": 6.14, "refractive_index_at_589_nm": 2.78, "refractive_index_at_589_nm_by_polarisation": {"perpendicular to the ab plane": 2.58, "along b": 2.87, "along a": 2.88}, "birefringence_at_long_wavelengths": 0.161, "birefringence_at_589_nm": 0.296, "abbe_number": null, "onset_of_direct_absorption_at_1_per_μm_eV": 2.79, "onset_above_band_gap_eV": 0.87, "onset_of_direct_absorption_at_10_per_μm_eV": 2.88, "direct_absorption_at_589_nm_per_μm": 0, "efficiency_of_an_ideal_solar_cell_0.5_μm_thick_by_direct_absorption_percent": 4.8}, "structure": {"cell": {"a": 7.827, "b": 13.557, "c": 8.833, "beta": 107.19}, "sites": [["Rb", "2a", 0, 0, 0], ["Rb", "4g", 0, 0.331, 0], ["Sm", "4h", 0, 0.1663, 0.5], ["Er", "2d", 0, 0.5, 0.5], ["Te", "4i", 0.2416, 0, 0.7043], ["Te", "8j", 0.2311, 0.3366, 0.7033]], "relaxed_in": "r²SCAN+rVV10", "starting_structure": "a calculated one from the Alexandria database"}, "ground_state": {"method": "r²SCAN+rVV10", "program": "our DFT code", "energy_above_hull_meV_per_atom": 1, "magnetic_order_without_4f_moments": "none"}, "notes_on_the_results": {"notes": ["Every transition is moved up by 0.41 eV, which makes the least direct gap 2.55 eV, as in HSE06. The band gap in HSE06 is 1.92 eV, and without phonons nothing is absorbed between the two.", "The transition across r²SCAN+rVV10's least direct gap, at a point near k = (0, 0.89, 0), is forbidden or nearly so: its Kane energy 2|p|²/m is under 0.01 eV. The first transition at that point whose mean Kane energy is 1 eV or more lies 0.35 eV higher.", "The polarisations' onsets lie close together: their spread, from where one reaches 1 per μm to where all do, is 0.06 eV.", "Up to 10 eV, the mean ε₂, smoothed by 0.1 eV, has peaks of 11 at 3.2 eV and 8.8 at 5.3 eV.", "The mean index rises by 0.3889 from 656 to 486 nm, for an Abbe number of 4.6, which doesn't count, since the crystal absorbs at or near those wavelengths.", "Sunlight (AM1.5G) offers 16.5 mA/cm² above the band gap of 1.92 eV, of which a film 500 nm thick on a mirror, with no reflection at its front, absorbs 3.3 by direct transitions. With only the radiative loss of a perfect absorber with that gap, a film's efficiency would be 4.8%. With so indirect a gap a real film also absorbs with a phonon's help, as silicon does, and could be far more efficient."]}, "run_times": {"this_property": ["Our DFT code, HSE06 single point with band energies (12 atoms, 3×3×3 k-mesh, bands at 9 k-points): 9.0 min on 16 vCPUs (Intel Xeon).", "Our DFT code, r²SCAN+rVV10 single point with independent-particle optics (12 atoms, 36 k-points, 169 bands, k·p interpolation between the k-points): 3.4 min on 4 vCPUs (Intel Xeon).", "Our DFT code, r²SCAN+rVV10 single point with independent-particle optics (12 atoms, 36 k-points, 1 k-point for the optics, 41 empty bands): 71 s on 4 vCPUs (Intel Xeon).", "Together these used 2.7 vCPU-hours."]}}